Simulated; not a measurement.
{"material": "monolayer MoSSe (S side down) on VTe₂", "family": "contacts to monolayer semiconductors", "design": {"channel": "S-down-MoSSe", "contact": "VTe2", "face": null}, "system": "monolayer MoSSe (S side down) on VTe₂", "channel": "MoSSe (S side down)", "contact": "VTe₂", "contact_structure": "1T", "contact_face": "(0001)", "method": "One unstrained sheet on a slab of the contact, relaxed in r²SCAN+rVV10 by our DFT code, with 0.1 eV of Gaussian smearing, from a structure that the learned potential PET-MAD had chosen and relaxed. The free sheet's HSE06 band edges, with spin–orbit shifts from r²SCAN in VASP, are placed by the electrostatic potential at the sheet's innermost atoms. The values are the cells' weighted mean.", "check_against_measurements": {"summary": "Against published spectra of 18 monolayers on clean conductors (such as those of Bruix et al.), hole barriers were 0.20 eV off (root mean square, and 0.64 at worst), and the change from one channel to another 0.13 eV off, while three monolayer transistors' electron barriers (Xing et al. and Liu et al.) were 0.16 to 0.63 eV under the calculated ones. The change from one contact to another is much less sure: in those spectra it was 0.23 eV off, no better than predicting no change (0.20), and in devices, mostly of thicker flakes that were calculated as one sheet, it was 0.34 eV off against 0.42, a gain that rests on one laboratory's series, with only 5 of 14 large calculated changes measured at half their size or more. One more measured contact gave no result, as its relaxation didn't settle. A later comparison, with one spectrum each of MoSSe, WSSe, PtTe₂, phosphorene, arsenene and PbI₂ (such as that of Sakano et al.), was worse: their hole barriers were 0.38 eV off (0.73 for phosphorene), and a change of channel 0.41 eV, against 0.73 for predicting none. Beyond those, only the dichalcogenides of Mo and W, PtSe₂, InSe and GaSe were compared. The other properties, the metallic compounds and most of the other contacts weren't.", "properties": {"electron barrier": {"bar": "missed, with an error of 0.23 eV in a change of contact in spectra, against 0.20 for predicting no change, though it met the bar in devices and, over all the spectra, for a change of channel", "least_change_taken_as_resolved": "0.45 eV"}, "hole barrier": {"bar": "missed, with an error of 0.23 eV in a change of contact in spectra, against 0.20 for predicting no change, though it met the bar in devices and, over all the spectra, for a change of channel", "least_change_taken_as_resolved": "0.45 eV"}}, "failed": {"a barrier's change between two contacts, against spectra": "an error in a change of 0.23 eV, against a bar of 0.40 and 0.20 for predicting no change, though it beat that against devices"}}, "limits": "This is an ideal, clean and static contact to an undoped sheet, unlike a metal that is evaporated straight onto one. The free sheet's edges are moved rigidly, which leaves out the contact's screening of the gap and the mixing of their states. Barriers read from transistors can be far lower. Only pure Fe, Co and Ni have spin, and no charge density wave is looked for, though a contact's free top layer can relax into one. The sheet can shift one thin slab's work function by up to about 0.3 eV.", "notes": ["its edges are moved with the potential at its middle, so once carriers enter a band that lies on one side, the barriers can be off by about 0.3 eV"], "definitions": "The electron barrier is the sheet's conduction edge less the Fermi level, and the hole barrier the Fermi level less its valence edge. The spacing is between the two facing planes of atoms. The work of separation parts the two without letting either relax.", "free_sheet": {"structure": "Janus 2H", "lattice_A": [3.237, 3.237], "ionisation_energy_eV": 6.376, "electron_affinity_eV": 4.429}, "values": {"electron_barrier_eV": 0.548, "hole_barrier_eV": 1.399, "work_function_of_slab_underside_eV": 4.833, "vacuum_level_change_on_adding_sheet_eV": -0.587, "rigid_work_of_separation_J_per_m2": 0.291, "spacing_between_outer_planes_A": 3.502}, "cells": [{"contact_thickness": "2 layers", "contact_strains": [0.0006, 0.0006], "area_A2": 145.16, "weight": 1, "values": {"electron_barrier_eV": 0.548, "hole_barrier_eV": 1.399, "work_function_of_slab_underside_eV": 4.833, "vacuum_level_change_on_adding_sheet_eV": -0.587, "rigid_work_of_separation_J_per_m2": 0.291, "spacing_between_outer_planes_A": 3.502}, "largest_force_eV_per_A": 0.038, "structure_from_learned_potential": {"cell_A": [[12.947, 0.0, 0.0], [-6.473, 11.212, 0.0], [0.0, 0.0, 31.152]], "symbols": ["Mo", "S", "Se", "Mo", "S", "Se", "Mo", "S", "Se", "Mo", "S", "Se", "Mo", "S", "Se", "Mo", "S", "Se", "Mo", "S", "Se", "Mo", "S", "Se", "Mo", "S", "Se", "Mo", "S", "Se", "Mo", "S", "Se", "Mo", "S", "Se", "Mo", "S", "Se", "Mo", "S", "Se", "Mo", "S", "Se", "Mo", "S", "Se", "Te", "Te", "Te", "Te", "Te", "Te", "Te", "Te", "Te", "Te", "Te", "Te", "Te", "V", "V", "V", "V", "V", "V", "V", "V", "V", "V", "V", "V", "V", "Te", "Te", "Te", "Te", "Te", "Te", "Te", "Te", "Te", "Te", "Te", "Te", "Te", "Te", "Te", "Te", "Te", "Te", "Te", "Te", "Te", "Te", "Te", "Te", "Te", "Te", "V", "V", "V", "V", "V", "V", "V", "V", "V", "V", "V", "V", "V", "Te", "Te", "Te", "Te", "Te", "Te", "Te", "Te", "Te", "Te", "Te", "Te", "Te"], "positions_A": [[-0.413, 1.414, 22.444], [-0.421, 3.286, 20.921], [-0.414, 3.278, 24.13], [-2.037, 4.216, 22.455], [-2.041, 6.092, 20.945], [-2.034, 6.079, 24.149], [-3.652, 7.023, 22.471], [-3.64, 8.892, 20.948], [-3.652, 8.894, 24.152], [-5.265, 9.828, 22.459], [-5.257, 11.692, 20.924], [-5.268, 11.699, 24.132], [2.829, 1.413, 22.45], [2.825, 3.279, 20.916], [2.826, 3.284, 24.128], [1.203, 4.212, 22.448], [1.193, 6.081, 20.928], [1.21, 6.077, 24.136], [-0.416, 7.014, 22.467], [-0.415, 8.878, 20.944], [-0.406, 8.887, 24.149], [-2.026, 9.822, 22.47], [-2.02, 11.682, 20.932], [-2.026, 11.699, 24.139], [6.065, 1.413, 22.45], [6.064, 3.285, 20.918], [6.058, 3.284, 24.128], [4.442, 4.217, 22.443], [4.442, 6.09, 20.917], [4.44, 6.084, 24.128], [2.821, 7.016, 22.448], [2.822, 8.882, 20.921], [2.829, 8.886, 24.13], [1.208, 9.818, 22.454], [1.206, 11.682, 20.921], [1.21, 11.692, 24.13], [9.296, 1.413, 22.443], [9.29, 3.289, 20.922], [9.292, 3.278, 24.131], [7.676, 4.221, 22.45], [7.681, 6.1, 20.934], [7.669, 6.085, 24.141], [6.058, 7.025, 22.451], [6.071, 8.896, 20.924], [6.056, 8.893, 24.133], [4.442, 9.824, 22.444], [4.443, 11.693, 20.914], [4.442, 11.692, 24.124], [-0.01, -0.011, 17.303], [3.471, 0.857, 17.306], [0.995, 3.446, 17.308], [-1.486, 6.032, 17.296], [-3.992, 8.612, 17.295], [6.969, 1.72, 17.307], [4.48, 4.305, 17.313], [1.996, 6.903, 17.306], [-0.502, 9.491, 17.297], [10.461, 2.578, 17.302], [7.972, 5.158, 17.303], [5.474, 7.752, 17.306], [2.985, 10.349, 17.302], [1.488, 1.43, 15.61], [4.977, 2.293, 15.615], [2.492, 4.88, 15.615], [0.005, 7.471, 15.606], [-2.495, 10.058, 15.606], [8.467, 3.15, 15.607], [5.974, 5.737, 15.613], [3.486, 8.332, 15.607], [0.997, 10.922, 15.605], [-0.992, 4.013, 15.606], [-3.485, 6.598, 15.605], [6.964, 9.189, 15.605], [10.953, 0.566, 15.603], [-0.498, 2.008, 13.906], [2.986, 2.872, 13.915], [0.502, 5.458, 13.912], [-1.993, 8.046, 13.91], [-4.486, 10.634, 13.909], [6.47, 3.731, 13.913], [3.983, 6.318, 13.914], [1.494, 8.91, 13.907], [5.473, 0.287, 13.911], [9.96, 4.592, 13.908], [7.466, 7.178, 13.911], [4.977, 9.768, 13.905], [8.961, 1.146, 13.904], [0.0, 0.0, 10.4], [3.486, 0.862, 10.4], [0.996, 3.45, 10.4], [-1.494, 6.037, 10.4], [-3.984, 8.625, 10.4], [6.971, 1.725, 10.4], [4.482, 4.312, 10.4], [1.992, 6.9, 10.4], [-0.498, 9.487, 10.4], [10.457, 2.587, 10.4], [7.967, 5.175, 10.4], [5.477, 7.762, 10.4], [2.988, 10.35, 10.4], [1.494, 1.437, 8.704], [4.98, 2.3, 8.704], [2.49, 4.887, 8.704], [0.0, 7.475, 8.704], [-2.49, 10.062, 8.704], [8.465, 3.162, 8.704], [5.975, 5.75, 8.704], [3.486, 8.337, 8.704], [0.996, 10.925, 8.704], [-0.996, 4.025, 8.704], [-3.486, 6.612, 8.704], [6.971, 9.2, 8.704], [10.955, 0.575, 8.704], [-0.498, 2.012, 7.0], [2.988, 2.875, 7.0], [0.498, 5.462, 7.0], [-1.992, 8.05, 7.0], [-4.482, 10.637, 7.0], [6.473, 3.737, 7.0], [3.984, 6.325, 7.0], [1.494, 8.912, 7.0], [5.477, 0.288, 7.0], [9.959, 4.6, 7.0], [7.469, 7.187, 7.0], [4.98, 9.775, 7.0], [8.963, 1.15, 7.0]]}, "structure_after_dft": {"cell_A": [[12.947, 0.0, 0.0], [-6.473, 11.212, 0.0], [0.0, 0.0, 31.152]], "symbols": ["Mo", "S", "Se", "Mo", "S", "Se", "Mo", "S", "Se", "Mo", "S", "Se", "Mo", "S", "Se", "Mo", "S", "Se", "Mo", "S", "Se", "Mo", "S", "Se", "Mo", "S", "Se", "Mo", "S", "Se", "Mo", "S", "Se", "Mo", "S", "Se", "Mo", "S", "Se", "Mo", "S", "Se", "Mo", "S", "Se", "Mo", "S", "Se", "Te", "Te", "Te", "Te", "Te", "Te", "Te", "Te", "Te", "Te", "Te", "Te", "Te", "V", "V", "V", "V", "V", "V", "V", "V", "V", "V", "V", "V", "V", "Te", "Te", "Te", "Te", "Te", "Te", "Te", "Te", "Te", "Te", "Te", "Te", "Te", "Te", "Te", "Te", "Te", "Te", "Te", "Te", "Te", "Te", "Te", "Te", "Te", "Te", "V", "V", "V", "V", "V", "V", "V", "V", "V", "V", "V", "V", "V", "Te", "Te", "Te", "Te", "Te", "Te", "Te", "Te", "Te", "Te", "Te", "Te", "Te"], "positions_A": [[-0.41, 1.416, 22.321], [-0.423, 3.287, 20.802], [-0.414, 3.276, 24.02], [-2.036, 4.217, 22.338], [-2.045, 6.094, 20.837], [-2.035, 6.078, 24.045], [-3.652, 7.029, 22.361], [-3.634, 8.894, 20.839], [-3.649, 8.899, 24.049], [-5.259, 9.831, 22.342], [-5.249, 11.694, 20.807], [-5.264, 11.704, 24.021], [2.837, 1.414, 22.332], [2.828, 3.279, 20.8], [2.83, 3.284, 24.015], [1.203, 4.21, 22.329], [1.19, 6.077, 20.815], [1.212, 6.073, 24.028], [-0.416, 7.011, 22.355], [-0.414, 8.872, 20.835], [-0.399, 8.886, 24.042], [-2.021, 9.823, 22.358], [-2.013, 11.68, 20.819], [-2.018, 11.703, 24.031], [6.071, 1.416, 22.33], [6.066, 3.288, 20.799], [6.06, 3.287, 24.018], [4.446, 4.22, 22.323], [4.441, 6.092, 20.8], [4.44, 6.086, 24.017], [2.82, 7.015, 22.329], [2.822, 8.878, 20.8], [2.832, 8.885, 24.018], [1.212, 9.816, 22.335], [1.209, 11.68, 20.801], [1.216, 11.693, 24.016], [9.299, 1.415, 22.318], [9.289, 3.296, 20.804], [9.29, 3.279, 24.017], [7.674, 4.227, 22.332], [7.682, 6.108, 20.822], [7.666, 6.09, 24.033], [6.058, 7.03, 22.334], [6.075, 8.901, 20.808], [6.056, 8.899, 24.02], [4.442, 9.825, 22.32], [4.446, 11.694, 20.789], [4.444, 11.694, 24.007], [-0.038, -0.02, 17.325], [3.44, 0.886, 17.312], [1.013, 3.445, 17.327], [-1.444, 6.028, 17.26], [-4.02, 8.6, 17.248], [6.973, 1.746, 17.324], [4.479, 4.308, 17.349], [2.024, 6.931, 17.317], [-0.504, 9.542, 17.267], [10.49, 2.566, 17.329], [7.979, 5.125, 17.303], [5.452, 7.74, 17.32], [2.983, 10.381, 17.331], [1.413, 1.411, 15.599], [4.968, 2.335, 15.6], [2.522, 4.892, 15.601], [0.085, 7.535, 15.604], [-2.551, 10.128, 15.605], [8.54, 3.102, 15.598], [5.952, 5.702, 15.6], [3.478, 8.411, 15.596], [1.041, 11.026, 15.593], [-0.93, 3.94, 15.595], [-3.477, 6.521, 15.606], [6.846, 9.181, 15.596], [10.941, 0.564, 15.587], [-0.5, 1.99, 13.864], [2.973, 2.87, 13.927], [0.516, 5.47, 13.932], [-1.99, 8.057, 13.964], [-4.526, 10.623, 13.912], [6.49, 3.727, 13.919], [3.982, 6.337, 13.922], [1.5, 8.958, 13.893], [5.468, 0.31, 13.923], [9.995, 4.57, 13.902], [7.461, 7.165, 13.936], [4.953, 9.778, 13.859], [8.98, 1.159, 13.852], [0.0, 0.0, 10.552], [3.486, 0.862, 10.552], [0.996, 3.45, 10.552], [-1.494, 6.037, 10.552], [-3.984, 8.625, 10.552], [6.971, 1.725, 10.552], [4.482, 4.312, 10.552], [1.992, 6.9, 10.552], [-0.498, 9.487, 10.552], [10.457, 2.587, 10.552], [7.967, 5.175, 10.552], [5.477, 7.762, 10.552], [2.988, 10.35, 10.552], [1.494, 1.437, 8.863], [4.98, 2.3, 8.863], [2.49, 4.887, 8.863], [0.0, 7.475, 8.863], [-2.49, 10.062, 8.863], [8.465, 3.162, 8.863], [5.975, 5.75, 8.863], [3.486, 8.337, 8.863], [0.996, 10.925, 8.863], [-0.996, 4.025, 8.863], [-3.486, 6.612, 8.863], [6.971, 9.2, 8.863], [10.955, 0.575, 8.863], [-0.498, 2.012, 7.148], [2.988, 2.875, 7.148], [0.498, 5.462, 7.148], [-1.992, 8.05, 7.148], [-4.482, 10.637, 7.148], [6.473, 3.737, 7.148], [3.984, 6.325, 7.148], [1.494, 8.912, 7.148], [5.477, 0.288, 7.148], [9.959, 4.6, 7.148], [7.469, 7.187, 7.148], [4.98, 9.775, 7.148], [8.963, 1.15, 7.148]]}}], "notes_on_the_results": {"notes": ["the contact's top layer has distorted, by up to 0.13 Å, as in a charge density wave that fits this cell or by the sheet's pull, while the slab's bottom was held flat, so the barriers and the step in the vacuum level include any change that this makes in the contact", "the sheet is polar, so its ionisation energy and affinity are those of the side that faces the contact; on the free sheet's far side the vacuum level differs from that side's by −0.74 eV, in r²SCAN"]}, "run_times": ["starting structure from the learned potential PET-MAD (126 atoms): 35 s on 16 vCPUs (AMD EPYC).", "r²SCAN+rVV10 relaxation in our DFT code (126 atoms): 1,088 s on 60 vCPUs (AMD EPYC).", "r²SCAN+rVV10 single point in our DFT code (126 atoms): 235 s on 60 vCPUs (AMD EPYC).", "r²SCAN+rVV10 single points on the whole and its two parts in our DFT code (126 atoms): 185 s on 60 vCPUs (AMD EPYC)."]}